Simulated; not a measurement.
{"formula": "Sr3Zn2O4Cl2", "space_group": "I4/mmm", "property": "band gap", "method": {"name": "HSE06, without phonons or spin–orbit coupling, but for the values that name the coupling", "program": "dft", "known_error": "In our tests on 31 oxides and halides of Zn, Cd, Ga, In, Ge, Sn or Sb, HSE06's gap was nearly always narrower than the measured one, by 0.55 eV on average."}, "notes": ["Coordinates of k are in the reciprocal axes of the conventional cell."], "values": {"band_gap_eV": 1.91, "gap_type": "indirect", "valence_top_at": "zone-boundary point k = (0.5, 0.5, 0.5)", "conduction_bottom_at": "Γ", "least_direct_gap_eV": 2.93, "least_direct_gap_at": "zone-boundary point k = (0.5, 0.5, 0)", "band_gap_with_spin_orbit_eV": 1.91}, "structure": {"cell": {"a": 4.052, "c": 22.114}, "sites": [["Sr", "2a", 0, 0, 0], ["Sr", "4e", 0, 0, 0.1498], ["Zn", "4e", 0, 0, 0.4204], ["O", "8g", 0, 0.5, 0.0774], ["Cl", "4e", 0, 0, 0.2981]], "relaxed_in": "r²SCAN", "starting_structure": "a calculated one from the Open Quantum Materials Database"}, "ground_state": {"method": "r²SCAN", "program": "dft", "energy_above_hull_meV_per_atom": 60, "band_gap_eV": 0.89, "magnetic_order": "none"}, "notes_on_the_results": {"notes": ["Spin–orbit coupling doesn't change the gap in r²SCAN on this structure, and so is taken not to change HSE06's."]}, "run_times": {"this_property": ["HSE06 single point with band energies (11 atoms, 147 k-points, bands at 3 k-points): 33 s on 16 vCPUs (Intel Xeon).", "r²SCAN+SOC single point with band energies (11 atoms, 49 k-points, with a search for the band edges over many further k-points): 14 s on 16 vCPUs (Intel Xeon).", "Together these used 13 vCPU-minutes.", "Of these, the runs added for a study of the band edges with spin–orbit coupling (methods run: r²SCAN+SOC) used 3.7 vCPU-minutes.", "A calculation may also rest on runs that weren't added for it."]}}